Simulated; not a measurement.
{"formula": "CaMgAu2", "space_group": "R-3m", "property": "optical response and colour of a metal", "method": {"name": "r²SCAN", "program": "dft", "known_error": "In our tests on 21 metals, its reflectance near 633 nm missed the measured one by 4 percentage points in the median, but by 19 to 28 in copper, TiN and AuAl₂, and in an earlier test by 38 in VN."}, "notes": ["The spectrum is that of independent particles, without local fields or spin–orbit coupling. The free electrons' damping isn't calculated, but taken as 0.1 eV. The transitions between bands are smeared by 0.1 eV, and their lifetimes, which would smooth peaks and dips, are left out.", "A reflectance is a flat surface's at normal incidence, and the colour is that of its mirror reflection in daylight. They and ε are means over polarisations. The film is free-standing and has that mean ε, and the sunlight is AM1.5G. The sphere is far smaller than the wavelength, and a value for a range is a mean over photon energy. The dip is the lowest clear local minimum from 390 to 750 nm, and its place is only rough.", "r²SCAN puts the filled d bands of Au too high, so any transitions from them begin too low, in a true metal by some tenths of an eV.", "The lowest plasmon is taken as the first energy at which ε₁ rises through zero with an ε₂ under 2, or under 5 if that zero is sharp. The strongest peak of energy loss can lie far higher. Over 8 eV ε₁ often grazes zero, so the plasmon can be many eV wide, and another zero could have counted. Its energy hasn't been tested against measurement."], "caution": "The crystal's structure or ground state is in some doubt; see the notes after the results.", "values": {"unscreened_plasma_energy_of_free_electrons_eV": 6.3, "least_unscreened_plasma_energy_over_polarisations_eV": 4.82, "polarisation_of_plasmon_and_onset": "across c", "lowest_plasmon_eV": 8.43, "interband_onset_eV": null, "reflectance_percent": {"450 nm": 65, "550 nm": 70, "633 nm": 65, "650 nm": 66}, "permittivity_at_633_nm": {"ε1": -9.1, "ε2": 12}, "dip_in_reflectance": {"wavelength_nm": 620, "reflectance_percent": 65}, "interband_ε2": {"0.5 eV": 58, "0.75 eV": 25, "1 eV": 13, "1.25 eV": 10, "1.5 eV": 12, "2 eV": 12, "3 eV": 4.3, "5 eV": 4.6}, "plasmonic_quality_−ε1/ε2_at_633_nm": 0.73, "colour_CIELAB": {"L*": 86, "a*": -5, "b*": 3, "C*": 6}, "sunlight_absorbed_by_an_opaque_piece_percent": 28, "daylight_through_a_10_nm_film_percent": 35, "width_of_hyperbolic_range_eV": 0.0, "absorption_of_a_small_sphere_in_water_um2_per_um3": {"400 to 700 nm": 32, "700 to 1350 nm": 5.4}, "mean_interband_ε2_from_800_to_2500_nm": 20}, "structure": {"cell": {"a": 4.659, "c": 14.086}, "sites": [["Ca", "3a", 0, 0, 0], ["Mg", "3b", 0, 0, 0.5], ["Au", "6c", 0, 0, 0.215]], "relaxed_in": "r²SCAN", "starting_structure": "a calculated one from the Alexandria database"}, "ground_state": {"method": "r²SCAN", "program": "dft", "energy_above_hull_meV_per_atom": 36, "magnetic_order": "none"}, "notes_on_the_results": {"notes": ["The free electrons' plasma energy is 6.30 eV (6.9 across c and 4.8 along c). The plasmon is given for light polarised across c, where the crystal conducts best. That polarisation's ε₁ first rises through zero at 3.78 eV, but with an ε₂ of 3.2 that is too damped to count as a plasmon. With such a loss a zero counts only if its width is under a fifth of its energy, and this one's width is 1.20 eV. The lowest zero that is sharp, or has little loss, is the plasmon at 8.43 eV.", "Up to 8 eV, the mean ε₂ of the transitions between bands has a local peak of 5.0 at 4.2 eV. For light polarised across c, the ε₂ of the transitions between bands is already over 1 at 0.3 eV, the lowest energy that is looked at, so no onset is given. A clear window, in which it stays under 1 just above the plasmon, is looked for only where the plasmon lies under 5 eV.", "At 633 nm, by axis, ε is −12 + 11i across c and −2.3 + 15i along c. Depending on the polarisation, it reflects 72% across c and 52% along c, a contrast of 20 points.", "Between 0.5 and 5 eV, a small sphere of it in water absorbs with its most prominent peak at 3.41 eV, where its cross-section for each volume is 90 μm² per μm³ and ε is −2.3 + 3.0i. The sphere's plasmon needs ε₁ near −3.5 and a small ε₂.", "From 7.15 eV to 7.95 eV, ε₁ is negative for one polarisation and positive for another, and that is the widest of several such stretches. But to count as hyperbolic it has to be larger in size than ε₂ in both, and no such range is 0.05 eV wide. Within that stretch it comes nearest at 7.84 eV, where ε is −0.43 + 2.0i across c and 0.47 + 2.8i along c.", "The remaining notes are on the crystal's structure and ground state.", "Another structure of this formula, one from Alexandria in space group P4/mmm, lies 6 meV per atom below the crystal."]}, "run_times": {"this_property": ["r²SCAN single point with independent-particle optics (4 atoms, 675 k-points, 61 bands, k·p interpolation between the k-points): 30 s on 4 vCPUs (AMD EPYC)."]}}